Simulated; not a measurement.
{"title": "Re dissolved in NbSi₂", "series": ["Guests in NbSi₂, between the sites", "Guests in NbSi₂, on the Nb site", "Guests in NbSi₂, on the Si site", "Re in silicides, between the sites", "Re in silicides, on a metal's site", "Re in silicides, on a non-metal's site"], "method": "Plane-wave PAW DFT in our DFT code, in a neutral periodic cell of the ideal crystal, of fixed size, at 0 K, with no zero-point energy or spin–orbit coupling. The learned potential PET-OMat-S 1.0 proposed starting structures, and gives none of the values. r²SCAN relaxed them with quicker settings: a 2×2×2 k-mesh, a smearing of 0.2 eV, coarser grids, larger cores for a host's late metals, and plane waves that fade out around 390 eV. r²SCAN's energies are single points at those structures, on a 5×5×5 mesh (interpolated from a coarser one) with that cutoff at 450 eV and a search for lower electronic and magnetic states, and are extrapolated from a smearing of 0.1 eV to none. PBEsol, RPBE and optB86b-vdW gave single points on the coarse mesh, with spin only where r²SCAN has moments and with those structures stretched to each one's own lattice, and take r²SCAN's correction for the mesh.", "definitions": "A solution energy is that of putting one guest atom in the crystal, and is positive where that costs energy. The guest comes from hexagonal close-packed Re. A removed host atom goes to a reservoir at either of two limits. Each is where the host meets that pure element (body-centred cubic Nb; diamond-cubic Si) or, if that comes first, where the other element's vacancies cost nothing. Each method has its own limits, which are named as in r²SCAN. These are outer bounds, which ignore antisites, the host's other compounds and any that the guest would form. A relaxation volume is by how much the defect would swell the crystal at a fixed shape (which the bulk modulus also assumes), from the cell's pressure. The strain energy is roughly what that swelling would take off the solution energy, and hasn't been taken off. A route's highest saddle includes the making of any vacancy, and so is its activation energy in equilibrium, along its easiest direction. Routes and sites that aren't listed aren't compared, and may be lower.", "known_errors": "These solution energies haven't been checked against measurements. Interstitials' barriers in compounds haven't been checked against measurements. In compounds, activation energies were on average 51% off the measured ones, and 9 of 10 were too high. That misses our mark for the values. In tests, a final mesh 1.6 times as dense moved 9 solution energies by 0.03 eV on average (0.9% of their size, and 0.06 eV at most). Cells of twice the size moved 15 solution energies by 0.05 eV on average (1.4% of their size, and 0.19 eV at most). VASP in our DFT code's place moved 9 solution energies by 0.01 eV on average (0.3% of their size, and 0.03 eV at most).", "host": {"name": "NbSi₂", "structure": "CrSi₂ type", "space_group": "P6_222 (180)", "r²SCAN lattice constants, Å": [4.795, 4.795, 6.582], "r²SCAN bulk modulus, GPa": 185, "supercell": "162 sites, at least 13.16 Å from their images", "formation energy, eV per atom": {"r²SCAN": -0.54, "PBEsol": -0.66, "RPBE": -0.53, "optB86b-vdW": -0.53}, "r²SCAN mean Bader charges, e": {"Nb": 0.9, "Si": -0.45}, "r²SCAN chemical potentials, in eV from the pure elements'": {"Nb-rich": {"Nb": 0.0, "Si": -0.8}, "Si-rich": {"Nb": -1.61, "Si": 0.0}}}, "sites": {"on the Nb site": {"solution energy, eV": {"against pure Nb": {"r²SCAN": 0.91, "PBEsol": 0.88, "RPBE": 0.9, "optB86b-vdW": 0.93}, "Nb-rich": {"r²SCAN": 0.91, "PBEsol": 0.88, "RPBE": 0.9, "optB86b-vdW": 0.93}, "Si-rich": {"r²SCAN": -0.7, "PBEsol": -1.1, "RPBE": -0.68, "optB86b-vdW": -0.67}}, "agreement": "r²SCAN, PBEsol, RPBE and optB86b-vdW put its value against pure Nb from 0.88 to 0.93 eV, a spread of 5% of r²SCAN's value.", "in r²SCAN": {"guest's nearest atoms' distances, Å": {"Si": [2.58, 2.58, 2.58, 2.58, 2.71, 2.71, 2.71, 2.71, 2.82, 2.83], "Nb": [3.26, 3.26, 3.26, 3.26]}, "guest's Bader charge, e": -0.53, "guest's Bader volume, Å³": 18.1, "guest's moment, μB": 0.0, "relaxation volume, Å³": -6.0, "those distances in the perfect crystal, Å": {"Si": [2.61, 2.61, 2.61, 2.61, 2.74, 2.74, 2.74, 2.74, 2.84, 2.84], "Nb": [3.25, 3.25, 3.25, 3.25]}, "guest's distance from the site, Å": 0.0, "largest move of a host atom, Å": 0.04, "strain energy of the fixed cell, eV": 0.01, "atoms around the guest (x y z from it, Å)": "Si -1.24 -0.64 2.17; Si 1.24 0.64 2.17; Si 1.24 -0.64 -2.17; Si -1.24 0.64 -2.17; Si 2.37 -1.31 0.01; Si -2.37 1.31 0.01; Si 2.37 1.32 -0.01; Si -2.37 -1.32 -0.01; Si 0.00 -2.82 0.00; Si 0.00 2.83 0.00; Nb 1.21 -2.08 2.20; Nb -1.21 2.09 2.20; Nb -1.21 -2.08 -2.20; Nb 1.21 2.09 -2.20"}}, "on the Si site": {"solution energy, eV": {"against pure Si": {"r²SCAN": 2.57, "PBEsol": 2.69, "RPBE": 2.41, "optB86b-vdW": 2.47}, "Nb-rich": {"r²SCAN": 1.77, "PBEsol": 1.71, "RPBE": 1.62, "optB86b-vdW": 1.67}, "Si-rich": {"r²SCAN": 2.57, "PBEsol": 2.69, "RPBE": 2.41, "optB86b-vdW": 2.47}}, "agreement": "r²SCAN, PBEsol, RPBE and optB86b-vdW put its value against pure Si from 2.41 to 2.69 eV, a spread of 11% of r²SCAN's value.", "in r²SCAN": {"guest's nearest atoms' distances, Å": {"Si": [2.58, 2.59, 2.67, 2.76, 2.76, 3.17, 3.18, 3.31, 3.32], "Nb": [2.65, 2.66, 2.74, 2.74, 2.8]}, "guest's Bader charge, e": -0.64, "guest's Bader volume, Å³": 17.7, "guest's moment, μB": 0.0, "relaxation volume, Å³": 4.6, "those distances in the perfect crystal, Å": {"Si": [2.56, 2.56, 2.63, 2.84, 2.84, 3.16, 3.16], "Nb": [2.61, 2.61, 2.74, 2.74, 2.84]}, "guest's distance from the site, Å": 0.04, "largest move of a host atom, Å": 0.07, "strain energy of the fixed cell, eV": 0.01, "atoms around the guest (x y z from it, Å)": "Si -1.17 0.64 2.21; Si -0.03 -1.33 -2.22; Nb 1.24 -0.66 2.25; Nb 0.04 1.40 -2.26; Si -2.31 -1.33 -0.01; Nb 0.02 -2.74 -0.03; Nb -2.37 1.39 0.02; Si 2.43 -1.31 -0.02; Si 0.08 2.76 0.01; Nb 2.42 1.40 -0.01; Si -1.18 -1.97 2.18; Si -2.30 -0.03 -2.20; Si 1.22 2.15 2.20; Si 2.46 -0.01 -2.22"}}, "added, as an interstitial": {"solution energy, eV": {"r²SCAN": 3.86, "PBEsol": 4.1, "RPBE": 3.76, "optB86b-vdW": 3.81}, "agreement": "r²SCAN, PBEsol, RPBE and optB86b-vdW put it from 3.76 to 4.10 eV, a spread of 9% of r²SCAN's value.", "in r²SCAN": {"form": "The guest lies off the sites, 1.75 Å from the nearest.", "guest's nearest atoms' distances, Å": {"Si": [2.25, 2.25, 2.27, 2.27], "Nb": [2.62, 2.63, 2.81, 2.81]}, "guest's Bader charge, e": -2.3, "guest's Bader volume, Å³": 20.7, "guest's moment, μB": 0.0, "relaxation volume, Å³": 24.2, "atoms around the guest (x y z from it, Å)": "Si 1.68 0.56 -1.39; Si -1.68 0.56 1.39; Si -1.51 -1.04 -1.34; Si 1.51 -1.03 1.34; Nb -1.30 2.01 -1.07; Nb 1.30 2.01 1.08; Nb 1.27 -2.25 -1.09; Nb -1.27 -2.25 1.10; Nb 0.00 -0.13 -3.25; Nb 0.00 -0.13 3.25", "strain energy of the fixed cell, eV": 0.14}}}, "compared": {"Nb-rich": {"lowest of these sites": {"r²SCAN": "Nb site", "PBEsol": "Nb site", "RPBE": "Nb site", "optB86b-vdW": "Nb site"}, "each route's highest saddle over the guest on its lowest site, eV": {"as an interstitial": {"r²SCAN": 4.37, "PBEsol": 4.61, "RPBE": 4.23, "optB86b-vdW": 4.29}, "by Nb vacancies": {"r²SCAN": 8.92, "PBEsol": 8.8, "RPBE": 8.25, "optB86b-vdW": 8.42}}, "lowest of these routes": {"r²SCAN": "as an interstitial", "PBEsol": "as an interstitial", "RPBE": "as an interstitial", "optB86b-vdW": "as an interstitial"}}, "Si-rich": {"lowest of these sites": {"r²SCAN": "Nb site", "PBEsol": "Nb site", "RPBE": "Nb site", "optB86b-vdW": "Nb site"}, "each route's highest saddle over the guest on its lowest site, eV": {"as an interstitial": {"r²SCAN": 5.98, "PBEsol": 6.58, "RPBE": 5.81, "optB86b-vdW": 5.89}, "by Nb vacancies": {"r²SCAN": 7.32, "PBEsol": 6.82, "RPBE": 6.67, "optB86b-vdW": 6.82}}, "lowest of these routes": {"r²SCAN": "as an interstitial", "PBEsol": "as an interstitial", "RPBE": "as an interstitial", "optB86b-vdW": "as an interstitial"}}}, "run_times": ["r²SCAN relaxation of the perfect supercell, in our DFT code (162 atoms): 75 s on 16 vCPUs (AMD EPYC).", "r²SCAN single points at the full cutoff, on the fine mesh with a search for lower electronic states, and on the coarse mesh, in our DFT code, 5 runs (162 to 163 atoms): 35 to 47 s each on one H100.", "single points in PBEsol, RPBE, optB86b-vdW, in our DFT code, 4 runs (162 to 163 atoms): 11 to 17 s each on one H100.", "relaxations of a reference crystal or molecule in each functional, in our DFT code, 8 runs (1 to 9 atoms): 4 to 49 s each on 8 vCPUs (AMD EPYC, AMD EPYC 9755).", "a search for single sites' forms with the learned potential PET-OMat-S 1.0, which only proposes structures, 2 runs (162 atoms): 69 to 72 s each on 4 vCPUs (AMD EPYC).", "r²SCAN relaxations of one site, in our DFT code, 2 runs (162 atoms): 431 to 521 s each on 8 vCPUs (AMD EPYC 9755).", "a search for forms and paths with the learned potential PET-OMat-S 1.0, which only proposes structures (163 atoms): 610 s on 8 vCPUs (Intel Xeon).", "a stretch of the search for the lowest path, which is many r²SCAN relaxations and elastic bands, in our DFT code (163 atoms): 340 s on one H100."]}